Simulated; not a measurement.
{"material": "amorphous Ge₁₉As₁₀Te₇₁", "family": "selector and phase-change alloys", "design": {"base": "Te", "second": "Ge", "second_percent": 19, "third": "As", "third_percent": 10, "fourth": null, "fourth_percent": 0}, "nominal_atomic_percent": {"As": 10.0, "Ge": 19.0, "Te": 71.0}, "method": "One cell of this glass, which learned potentials quenched from the melt and DFT then relaxed. One cell's values scatter about the glass's. The melts were cooled under a load, which was chosen to bring six trial glasses near their measured densities. So fast a quench leaves more disorder than a real glass has, and the composition may really crystallise or unmix. The cells were relaxed in r²SCAN+rVV10 at one k-point, without spin, first by VASP and then more tightly by our DFT code, which moved this cell's atoms by up to 0.42 Å. The density, the neighbours, the spectrum and HSE06's levels are our DFT code's, of the cells as it left them. The moduli, the formation energy and any dielectric constant are VASP's, of the cells as VASP had left them. A cell counts as relaxed if no force is over 0.15 eV/Å. A learned potential proposes how the ions follow a strain or a field, and directions in which it slides are pinned. That can leave one cell's modulus a fifth too high. The moduli are Voigt's averages, an upper bound. Neighbours are counted within 0.4 Å of the sum of their covalent radii but not across four-membered rings, and their means are over the atoms. The mean bond length averages each kind of bond's median. The formation energy is from the elements' crystals and molecules, whose runs had their own cutoff and k-meshes, with no correction. The electrons' responses are plain r²SCAN's. The spectrum is our DFT code's, of independent electrons on a 2×2×2 mesh, with the empty bands raised by HSE06's shift. Tauc's line is fitted where α is 100,000 to 400,000 per cm. The index is at 1550 nm, from that spectrum alone. The index leaves out the defects' absorption, below the Tauc gap or under 0.25 eV in r²SCAN. From that cut up to the foot of the range of Tauc's fit, or to 0.2 eV above the cut if that is higher, ε₂ is capped by a curve of Tauc's form, (1 − cut/E)², which is scaled to meet the spectrum there, so that ε₂ falls to zero with no step. That shape is a choice. The cut, and the share of ε₂ that the cap keeps, are the whole glass's. A nearly gapless cell's index can be a fifth from the others'. In plain r²SCAN this cell's gap is 0.42 eV at Γ, but 0.28 eV on the spectrum's mesh, so a gap at Γ overstates its band gap.", "check_against_measurements": {"summary": "Against measurements on chalcogenide films and glasses, this method's mean error, and its root-mean-square error in a change, were: density 3% low and 4% (32 cases, and 1 with no value); Young's modulus 14% low and 20% (32 cases); index 7% high and 11% (18 cases); dielectric constant κ 4% high and 24% (8 cases, and 2 with no value); Tauc gap 22% low and 29% (27 cases). Over amorphous materials of all sorts, they were 1% high and 2% for 50 bond lengths, and 1% high and 13% for 53 coordination numbers. Between like materials the Tauc gap did no better than predicting no change. There were too few cases to judge dielectric constant κ. No formation energy or thermal conductivity was compared. The check didn't have the cap on the spectrum, or our DFT code's relaxation, spectra and levels, so the errors with those are untested.", "properties": {"density": {"bar": "met", "least_change_taken_as_resolved": "10%"}, "Young's modulus": {"bar": "missed, with an error in a change of 20%, against a bar of 13% and 44% for predicting no change", "least_change_taken_as_resolved": "22%"}, "refractive index": {"bar": "missed, with an error in a change of 11%, against a bar of 3.5% and 22% for predicting no change", "least_change_taken_as_resolved": "13%"}, "mean bond length": {"bar": "missed, with an error in a change of 2.7% among films, against a bar of 2% and 22% for predicting no change", "least_change_taken_as_resolved": "4%"}, "mean coordination number": {"bar": "missed, with an error in a change of 13% (15% among films), against a bar of 10% and 69% for predicting no change", "least_change_taken_as_resolved": "17%"}}, "failed": {"Tauc gap, between like materials": "an error in a change of 29%, against a bar of 9% and 24% for predicting no change"}}, "atoms_in_the_cell": {"As": 10, "Ge": 19, "Te": 71}, "density_g_per_cm3": 5.437, "youngs_modulus_gpa": null, "mean_coordination": 2.58, "mean_bond_length_angstrom": 2.681, "formation_energy_ev_per_atom": 0.078, "refractive_index": 4.439, "tauc_gap_ev": 0.541, "bulk_modulus_gpa": null, "shear_modulus_gpa": null, "hse06_gap_between_levels_at_gamma_ev": 0.662, "failures": ["It gave no response to a field. As VASP had left it, its gap in r²SCAN is under 0.25 eV, which is too narrow for a finite field."], "structure_from_the_learned_potential": {"cubic_cell_side_angstrom": 14.995, "positions_angstrom": {"As": [[5.644, 0.732, 6.715], [9.625, 1.038, 13.798], [8.625, 7.83, 3.335], [2.658, 13.72, 6.934], [9.049, 2.146, 0.971], [4.115, 8.468, 7.226], [8.196, 12.341, 12.439], [0.509, 12.373, 7.085], [14.58, 2.452, 6.143], [10.653, 7.388, 1.951]], "Ge": [[11.169, 7.073, 5.536], [4.287, 8.525, 3.821], [4.461, 4.247, 13.178], [13.351, 9.416, 0.229], [3.222, 0.706, 12.931], [12.627, 13.869, 1.706], [11.061, 6.309, 12.292], [11.951, 1.961, 3.149], [14.692, 11.236, 1.333], [1.698, 9.518, 13.844], [4.067, 2.507, 6.006], [7.032, 6.908, 1.68], [7.625, 3.946, 0.038], [4.898, 12.078, 14.269], [8.551, 9.243, 11.241], [2.539, 12.377, 10.384], [14.579, 12.681, 12.247], [3.423, 6.238, 6.369], [9.688, 12.279, 8.803]], "Te": [[0.164, 13.364, 14.817], [3.581, 12.793, 4.656], [5.284, 8.844, 1.418], [11.921, 8.85, 3.788], [8.355, 6.625, 10.924], [7.324, 10.016, 13.438], [12.186, 0.849, 14.263], [7.983, 6.639, 8.166], [4.804, 6.814, 13.042], [5.759, 0.687, 3.311], [6.751, 3.137, 12.715], [7.381, 13.03, 1.532], [2.006, 10.097, 1.414], [14.221, 7.061, 0.955], [13.116, 4.016, 9.097], [12.932, 2.829, 11.669], [5.385, 1.05, 9.273], [14.365, 14.989, 5.191], [13.509, 5.22, 13.858], [10.631, 1.067, 9.017], [2.956, 3.45, 11.217], [2.261, 7.786, 9.732], [12.103, 13.818, 12.208], [0.165, 6.311, 11.817], [2.191, 6.893, 14.066], [3.494, 10.722, 12.25], [9.326, 5.562, 4.53], [2.52, 6.584, 3.942], [7.713, 10.566, 9.137], [5.8, 0.505, 0.564], [4.371, 12.526, 8.547], [5.491, 4.703, 5.982], [9.442, 13.326, 14.658], [11.158, 3.648, 1.298], [3.132, 14.028, 0.226], [2.43, 10.271, 4.641], [5.191, 3.809, 9.542], [11.099, 9.686, 11.688], [10.439, 12.921, 6.377], [8.888, 3.045, 8.242], [10.293, 3.694, 11.958], [3.226, 3.553, 0.401], [10.512, 14.816, 3.152], [14.262, 9.74, 12.796], [1.234, 2.294, 13.847], [9.149, 11.141, 2.916], [7.908, 1.92, 5.92], [13.942, 14.222, 8.048], [5.989, 13.741, 12.441], [12.71, 6.569, 10.095], [13.34, 5.718, 6.04], [11.764, 2.995, 5.505], [8.553, 6.373, 14.568], [3.082, 1.959, 3.665], [6.198, 8.488, 5.578], [14.671, 8.064, 7.001], [10.314, 8.528, 7.517], [8.073, 11.923, 5.319], [5.076, 7.447, 9.439], [12.762, 10.023, 6.732], [13.708, 12.029, 3.528], [1.483, 14.658, 11.11], [0.712, 10.917, 9.273], [1.752, 5.311, 8.17], [14.272, 1.002, 2.377], [8.643, 14.381, 9.893], [6.016, 4.511, 2.063], [10.72, 9.43, 0.243], [2.034, 2.356, 7.614], [12.005, 11.618, 9.848], [0.669, 3.692, 4.119]]}}, "structure_relaxed_by_dft": {"cubic_cell_side_angstrom": 15.062, "positions_angstrom": {"As": [[5.694, 0.749, 6.768], [9.532, 0.722, 13.964], [8.754, 7.845, 3.29], [2.731, 13.658, 7.104], [8.924, 2.0, 0.995], [4.199, 8.53, 7.125], [8.196, 12.338, 12.526], [0.616, 12.268, 7.274], [14.987, 2.373, 6.395], [10.786, 7.542, 1.903]], "Ge": [[11.151, 6.832, 5.521], [4.477, 8.563, 3.721], [4.411, 4.326, 13.168], [13.518, 9.51, 0.268], [3.27, 0.776, 13.152], [12.834, 13.973, 1.807], [11.074, 6.302, 12.299], [12.079, 1.984, 3.151], [14.877, 11.259, 1.459], [1.718, 9.655, 13.84], [4.075, 2.486, 6.067], [7.165, 6.929, 1.638], [7.794, 3.986, 15.032], [4.926, 12.185, 14.49], [8.605, 9.233, 11.157], [2.696, 12.501, 10.562], [14.864, 12.846, 12.376], [3.427, 6.33, 6.237], [9.731, 12.223, 8.711]], "Te": [[0.124, 13.505, 15.057], [3.645, 12.819, 4.794], [5.523, 8.979, 1.338], [12.271, 8.565, 3.891], [8.396, 6.609, 10.914], [7.418, 9.943, 13.403], [12.146, 0.916, 14.355], [7.863, 6.513, 8.145], [4.82, 6.892, 13.032], [5.817, 0.435, 3.339], [6.715, 3.141, 12.803], [7.162, 13.442, 1.676], [2.169, 10.204, 1.347], [14.415, 7.131, 0.905], [13.173, 4.063, 9.146], [13.029, 2.929, 11.732], [5.538, 1.166, 9.336], [14.471, 15.018, 5.367], [13.577, 5.312, 13.856], [10.765, 1.004, 9.114], [2.907, 3.553, 11.193], [2.151, 7.878, 9.416], [12.404, 13.841, 12.296], [0.078, 6.462, 11.821], [2.222, 7.043, 14.118], [3.609, 10.763, 12.334], [9.409, 5.444, 4.208], [2.613, 6.705, 3.76], [7.696, 10.575, 9.11], [6.125, 1.262, 0.667], [4.448, 12.41, 8.668], [5.462, 4.726, 5.905], [9.452, 13.201, 14.741], [11.42, 3.407, 1.075], [3.004, 14.011, 0.199], [2.614, 10.265, 4.541], [5.14, 3.918, 9.564], [11.046, 9.923, 11.82], [10.283, 13.011, 6.282], [9.001, 2.969, 8.294], [10.388, 3.717, 11.926], [3.057, 3.722, 0.3], [10.628, 14.876, 3.145], [14.309, 9.962, 12.892], [1.176, 2.335, 13.869], [7.357, 11.233, 3.466], [7.942, 1.938, 5.977], [14.087, 14.155, 8.099], [6.018, 13.758, 12.593], [12.788, 6.644, 10.079], [13.183, 5.318, 6.078], [11.604, 2.963, 5.509], [8.642, 6.484, 14.572], [3.082, 1.838, 3.748], [6.353, 8.392, 5.536], [14.48, 8.172, 6.857], [10.036, 8.316, 7.383], [7.585, 12.842, 5.685], [4.991, 7.515, 9.408], [12.52, 10.075, 6.75], [13.874, 12.067, 3.641], [1.667, 14.828, 11.188], [0.706, 11.112, 9.623], [1.676, 5.506, 7.992], [14.424, 1.021, 2.468], [8.945, 14.281, 10.091], [6.079, 4.524, 1.877], [10.931, 9.706, 0.38], [2.133, 2.045, 7.782], [12.078, 11.319, 9.6], [0.908, 3.668, 4.343]]}}, "structure_as_vasp_had_left_it": {"cubic_cell_side_angstrom": 15.07, "positions_angstrom": {"As": [[5.703, 0.732, 6.813], [9.54, 0.616, 13.911], [8.711, 7.818, 3.22], [2.841, 13.689, 7.118], [8.964, 1.906, 0.965], [4.214, 8.524, 7.158], [8.244, 12.279, 12.512], [0.697, 12.32, 7.26], [14.95, 2.406, 6.355], [10.731, 7.424, 1.836]], "Ge": [[11.218, 6.971, 5.455], [4.46, 8.563, 3.749], [4.381, 4.34, 13.18], [13.48, 9.498, 0.312], [3.253, 0.925, 12.973], [12.708, 13.986, 1.685], [11.051, 6.334, 12.302], [11.991, 1.959, 3.219], [14.83, 11.307, 1.482], [1.711, 9.679, 13.895], [4.075, 2.47, 6.105], [7.08, 6.842, 1.645], [7.685, 3.857, 15.06], [5.02, 12.341, 14.671], [8.638, 9.233, 11.106], [2.686, 12.502, 10.595], [14.886, 12.798, 12.458], [3.452, 6.312, 6.28], [9.784, 12.258, 8.606]], "Te": [[0.228, 13.504, 0.022], [3.709, 12.762, 4.817], [5.459, 8.918, 1.338], [12.005, 8.794, 3.758], [8.454, 6.605, 10.853], [7.443, 9.876, 13.365], [12.155, 0.803, 14.265], [8.007, 6.614, 8.062], [4.808, 6.9, 13.048], [5.854, 0.368, 3.434], [6.643, 3.075, 12.804], [7.228, 13.484, 1.654], [2.11, 10.192, 1.409], [14.437, 7.118, 0.941], [13.155, 4.11, 9.133], [13.029, 2.951, 11.708], [5.491, 1.143, 9.385], [14.469, 15.05, 5.3], [13.557, 5.368, 13.904], [10.72, 0.998, 9.288], [2.877, 3.57, 11.186], [2.24, 7.817, 9.526], [12.399, 13.78, 12.261], [0.088, 6.469, 11.868], [2.208, 7.054, 14.156], [3.605, 10.877, 12.464], [9.455, 5.48, 4.276], [2.627, 6.666, 3.803], [7.74, 10.606, 9.07], [5.78, 1.068, 0.733], [4.5, 12.441, 8.748], [5.486, 4.706, 5.941], [9.49, 13.117, 14.744], [11.195, 3.325, 1.111], [3.241, 14.36, 0.293], [2.583, 10.24, 4.602], [5.153, 3.907, 9.581], [11.1, 9.904, 11.732], [10.426, 13.177, 6.216], [9.0, 2.986, 8.376], [10.382, 3.732, 11.965], [2.977, 3.728, 0.28], [10.513, 14.889, 3.197], [14.309, 9.943, 12.94], [1.109, 2.36, 13.806], [7.658, 11.249, 3.418], [7.978, 1.922, 6.067], [14.129, 14.192, 8.041], [6.094, 13.743, 12.621], [12.79, 6.678, 10.102], [13.277, 5.486, 6.062], [11.628, 3.068, 5.528], [8.496, 6.348, 14.548], [3.071, 1.81, 3.794], [6.351, 8.429, 5.55], [14.618, 8.14, 6.929], [10.161, 8.426, 7.368], [7.73, 12.858, 5.628], [5.077, 7.515, 9.425], [12.776, 10.139, 6.733], [13.804, 12.128, 3.669], [1.584, 14.815, 11.183], [0.764, 11.088, 9.569], [1.733, 5.459, 8.065], [14.312, 1.052, 2.377], [8.818, 14.246, 9.977], [5.988, 4.452, 1.918], [10.872, 9.504, 0.194], [2.077, 2.039, 7.778], [12.122, 11.423, 9.595], [0.933, 3.661, 4.305]]}}, "notes_on_the_results": {"why_null": "Values of youngs_modulus_gpa, bulk_modulus_gpa and shear_modulus_gpa that aren't known to be sound are left out."}, "run_times": ["melt and quench on a learned NEP in LAMMPS, and an anneal on PET-MAD-S 1.6, 6 runs (100 atoms): 865 to 895 s each on 4 vCPUs (AMD EPYC).", "r²SCAN+rVV10 relaxation in our DFT code, 6 runs (100 atoms): 81 to 244 s each on 8 vCPUs (AMD EPYC).", "r²SCAN optical spectrum and HSE06 levels in our DFT code, 6 runs (100 atoms): 126 to 303 s each on 16 vCPUs (AMD EPYC, Intel Xeon)."]}